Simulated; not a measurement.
{"formula": "CsRb2OsBr8", "space_group": "P-1", "property": "band gap", "method": {"name": "HSE06, without phonons or spin–orbit coupling", "program": "dft", "known_error": "In our one test on a magnet of a 4d or 5d metal HSE06's gap was about 2 eV wider than the measured one, and in 44 magnetic insulators of 3d metals it missed by 0.7 eV on average."}, "notes": ["Whether the gap is direct is judged in the zone of the magnetic cell, which is twice as large as the crystal's primitive cell and folds its bands.", "HSE06 with spin–orbit coupling isn't set up here for magnets.", "Spin–orbit coupling, which is left out, may change this gap.", "The remaining notes are on the crystal's structure and ground state.", "Without a U, r²SCAN+rVV10 can turn an insulating oxide or halide with moments into a metal.", "The magnetic orders were compared without spin–orbit coupling, which is strong on Os, and can change which is lowest.", "r²SCAN+rVV10 can give a metal moments that are too large, or that the real one lacks, and can choose the wrong order."], "caution": "The crystal's structure or ground state is in some doubt; see the notes after the results.", "values": {"band_gap_eV": 0.31, "gap_type": "indirect, but nearly direct", "least_direct_gap_eV": 0.32, "band_gap_with_spin_orbit_eV": null}, "structure": {"cell": {"a": 6.701, "b": 6.87, "c": 9.614, "alpha": 84.89, "beta": 75.45, "gamma": 75.19}, "sites": [["Cs", "1a", 0, 0, 0], ["Rb", "2i", 0.4082, 0.381, 0.3034], ["Os", "1b", 0, 0, 0.5], ["Br", "2i", 0.11, 0.6581, 0.6085], ["Br", "2i", 0.2342, 0.1163, 0.6187], ["Br", "2i", 0.2524, 0.4743, 0.9929], ["Br", "2i", 0.2965, 0.908, 0.2818]], "relaxed_in": "r²SCAN+rVV10", "starting_structure": "a calculated one from the Alexandria database"}, "ground_state": {"method": "r²SCAN+rVV10", "program": "dft", "energy_above_hull_meV_per_atom": 82, "band_gap_eV": 0.0, "band_gap_with_spin_orbit_eV": 0.0, "magnetic_order": "antiferromagnetic"}, "notes_on_the_results": {"notes": ["The remaining notes are on the crystal's structure and ground state.", "Started from a learned potential's guess instead, DFT relaxes the crystal into another form, with space group P2/m and 33.04 Å³ per atom, which is 29 meV per atom lower, and which the energy above the hull doesn't count."]}, "run_times": {"this_property": ["HSE06 single point with band energies, 3 runs (24 atoms, 12 k-points, spin-polarised): from 2.4 min (bands at 7 k-points) to 3.2 min (bands at 9 k-points) on 32 vCPUs (Intel Xeon), summing to 8.4 min.", "PBEsol+U single point, 6 runs (24 atoms, 8 k-points, spin-polarised): 35 to 89 s each on 4 vCPUs (Intel Xeon), summing to 5.2 min.", "PBEsol+U search for the lowest filling of the orbitals (24 atoms, 8 k-points, spin-polarised, light settings): 15 min on 4 vCPUs (Intel Xeon).", "Together these used 5.8 vCPU-hours."]}}